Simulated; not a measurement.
{"formula": "HfTa2", "space_group": "P6_3/mmc", "property": "electron–phonon coupling and superconductivity", "method": {"name": "Harmonic phonons and their coupling to the electrons by linear response in PBEsol, with spin–orbit coupling, and then the isotropic Eliashberg equations, with an assumed μ* of 0.13, the conventional value (arXiv:cond-mat/9604124), which we take at the phonons' root mean square energy", "program": "dft", "known_error": "In our tests on 11 heavy superconductors it gave 0.4 to 3.4 times the measured transition temperatures, and typically 0.8 times."}, "notes": ["The mesh of phonons stands for a supercell 16 Å wide. The electrons' smearing of 0.4 eV, with which the phonons were calculated, can hide a weak charge-density wave. For the sums over the Fermi surface, the phonons and their coupling were interpolated onto a much denser mesh.", "Our own script gets the gap at 0 K, which is Δ and not 2Δ, from the isotropic transition by Mitrović's fit, the coherence length from that gap, and the penetration depth from λ and the plasma energy, as means over directions for a crystal without defects.", "It's in PBEsol since we don't run r²SCAN's linear response with spin–orbit coupling."], "caution": "Some of these results are doubtful; see the notes after them.", "values": {"electron_phonon_coupling_lambda": 0.7, "lambda_by_the_element_that_moves": {"Hf": 0.23, "Ta": 0.48}, "three_lowest_branches_share_of_lambda_percent": 18, "most_strongly_coupled_share_of_the_zone_that_gives_half_of_lambda_percent": 49, "superconducting_temperature_K": 3.2, "superconducting_temperature_at_other_mu_star_K": {"0.10": 4.3, "0.16": 2.2}, "superconducting_temperature_anisotropic_K": 3.4, "superconducting_temperature_by_mcmillans_formula_K": 3.4, "superconducting_temperature_by_allen_and_dynes_formula_K": 3.5, "superconducting_gap_meV": 0.49, "gap_spread_percent": 53, "london_penetration_depth_nm": 88, "coherence_length_nm": 54, "sommerfeld_coefficient_with_phonon_enhancement_mJ_per_K2_per_mol_of_formula_units": 17, "states_of_both_spins_at_fermi_level_per_eV_per_atom": 1.38, "plasma_energy_eV": 2.9, "root_mean_square_fermi_speed_1e6_m_per_s": 0.21, "coupling_weighted_logarithmic_mean_phonon_energy_meV": 11, "coupling_weighted_root_mean_square_phonon_energy_meV": 12, "lambda_times_mean_square_phonon_energy_meV2": 110, "phonon_energy_below_which_half_of_lambda_lies_meV": 12, "highest_phonon_energy_meV": 28}, "structure": {"cell": {"a": 5.537, "c": 8.902}, "sites": [["Hf", "4f", "1/3", "2/3", 0.0631], ["Ta", "2a", 0, 0, 0], ["Ta", "6h", 0.8292, 0.6584, 0.25]], "relaxed_in": "r²SCAN", "starting_structure": "a calculated one from the Open Quantum Materials Database"}, "ground_state": {"method": "r²SCAN", "program": "dft", "energy_above_hull_meV_per_atom": 70, "magnetic_order": "none"}, "notes_on_the_results": {"notes": ["The values aren't for the structure given, but for the one to which it relaxes again in PBEsol without spin–orbit coupling, where its volume is 2.2% smaller.", "The anisotropic transition temperature is from equations that let the gap vary over the Fermi surface, and follow the density of states away from the Fermi level. At a quarter of that temperature, the middle 90% of the states at the Fermi level have gaps of 0.40 to 0.67 meV, a spread of 53% of their mean.", "With an eighth of the points on the mesh for the Fermi surface, λ comes out within 1%, and the transition within 0.1 K. The full mesh's density of states is within 3% of the converged one. The phonons' own mesh wasn't refined. At q = (0.5, 0, 0) and q = (0.5, 0, 0.5) in the reciprocal axes of the cell that is given, where a distortion would double the primitive cell, the phonons are merely interpolated, so an instability there could be missed."]}, "run_times": {"this_property": ["PBEsol single point, 2 runs (12 atoms): 9 s (48 k-points) and 26 s (486 k-points) on 4 vCPUs (Intel Xeon).", "PBEsol relaxation (12 atoms, 245 k-points, 6 steps): 30 s on 4 vCPUs (Intel Xeon).", "PBEsol+SOC DFPT electron–phonon coupling with its ground state, Boltzmann resistivity and Eliashberg equations (12 atoms, 144 k-points, 18-point q-mesh, 3,888-point fine k- and q-mesh): 84 min on 60 vCPUs (Intel Xeon).", "Together these used 84 vCPU-hours."]}}